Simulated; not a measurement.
{"material": "amorphous SiO₂/largely crystalline HfO₂ with an oxide layer of 75% Sc and 25% Be", "family": "dipole layers between amorphous silica and largely crystalline hafnia", "design": {"dopant": "Be", "codopant": "Sc", "share": 75}, "added_cations_1e14_per_cm2": {"Be": 1.81, "Sc": 5.44}, "method": "Learned potentials made this structure. NEP89 quenched the two films, and PET-MAD relaxed them, and then, with every mass set to 25 u, melted the middle of the stack at 5000 K, held it at 3200 K for 4.5 ps, cooled it to 1400 K in 9 ps and then to 100 K, and relaxed it. r²SCAN at 500 eV (PAW, Γ point, dipole correction) then relaxed it for up to 12 steps, towards 0.12 eV/Å. Atoms tagged 0 stayed where the potentials put them, and those tagged 2 moved as one body. The undoped stacks' and crystalline oxides' values were calculated beforehand in the DFT code, with the same PAW files. A threshold shift is the vacuum step of a blank, which is the same stack with a layer of HfO₂, less this stack's.", "check_against_measurements": "This method missed its check: for six elements, differences between mean shifts were 0.32 V off, where 0.25 was allowed and predicting no change gives 0.44. That supports a large change's direction, and not its size. The other quantities are unchecked. No measured shift was compared for Be. Measured with Sc alone, in other stacks: −0.05 V for a whole film of its oxide, with fixed charge taken out (Adachi et al., ECS Transactions 11(4), 157, 2007).", "limits": "There is no silicon channel, gate metal or fixed charge, and the layer was put at the interface by hand. The potentials have no explicit long-range electrostatics. PET-MAD's energies favour large dipoles more than r²SCAN's do, so it probably exaggerates differences between layers. The slab's free faces can set its gap. The melt's height is fixed by an assumed volume for each oxide, which the added thickness mostly repeats.", "note": "This is one small glass. Its step scatters from glass to glass by 0.6 to 1.2 V, depending on the layer, so only the mean of many is a prediction. A state's shares are as the DFT code divides it among the atoms, and another division would give other shares.", "zero_of_the_shifts": "The blank only adds HfO₂ to HfO₂, which should shift nothing, yet its vacuum step lies 0.26 ± 0.05 V from that of the stack with no layer, for an unknown cause. So the zero of these shifts is unsure by about that much, and those from the blank were mostly more negative than the measured ones. This layer's mean shift is negative from the blank and positive from the stack with no layer, so the calculation doesn't show which way it moves a threshold.", "threshold_shift_of_all_cells_V": {"mean": -0.103, "standard_error": 0.061, "cells": 128, "mean_from_the_stack_with_no_layer": 0.162}, "r2SCAN": {"vacuum_step_hafnia_less_silica_eV": -2.098, "slab_gap_eV": 3.561, "highest_filled_state_shares": {"O": 0.95, "Si": 0.04, "Hf": 0.0, "Sc": 0.01, "Be": 0.0}, "lowest_empty_state_shares": {"O": 0.33, "Si": 0.0, "Hf": 0.23, "Sc": 0.44, "Be": 0.0}, "threshold_shift_V": 0.471, "largest_force_left_eV_per_angstrom": 0.041, "dopants": {"Be": {"effective_coordination_number": 2.95, "oxygen_bond_angstrom": 1.526, "share_of_its_oxygens_on_Si": 0.83, "share_of_its_oxygens_on_Hf": 0.33}, "Sc": {"effective_coordination_number": 4.52, "oxygen_bond_angstrom": 2.049, "share_of_its_oxygens_on_Si": 0.52, "share_of_its_oxygens_on_Hf": 0.48}}, "Si_O_Si_bridges": 41, "oxygens_on_one_Si": 15, "O_O_bonds": 0}, "structure_from_the_learned_potentials": {"cell_angstrom": [10.5, 10.5, 29.0], "elements": "O O O Si O Si Si Si O O O O O O Si O Si Si O O O O O O Si O Si O O Si Si Si O Si O O O Si Si O O O O O O O O Si O O O Si O Si O O O O O O Si O Si O Si O Si O Si O Si O O O O O O O Hf O O O O O O Hf Hf Hf O Hf O Hf O O Hf O O O O O O O O O O Hf O O Hf O O O O Hf O Hf Hf O O O O Hf O Hf O O Hf O O O Hf Hf O O Hf Hf Hf Hf O Hf Hf O O Hf O Sc Be Sc O O Sc O O O Sc Be O O Sc Sc O O O", "tags": "1010001111111110011110001100010101011111001110111010111000000010011100001121121121221222111112221212112112221122111122222121122111112122222122211111111111111111111", "positions_angstrom": [[4.7, 7.408, 11.662], [4.009, 0.845, 6.032], [0.116, 2.91, 14.466], [4.506, 9.771, 6.146], [3.148, 3.468, 6.499], [2.521, 4.906, 7.095], [3.264, 4.503, 9.93], [8.992, 2.995, 9.595], [1.957, 0.149, 14.351], [8.597, 6.025, 12.045], [8.271, 8.706, 13.236], [10.379, 7.645, 12.491], [2.882, 5.57, 11.003], [8.732, 9.516, 17.906], [5.331, 4.51, 14.186], [4.399, 2.02, 8.392], [7.486, 9.611, 6.338], [4.939, 2.252, 9.881], [1.692, 1.912, 12.302], [4.441, 1.208, 11.064], [7.134, 7.918, 11.262], [7.993, 0.663, 6.197], [10.472, 0.589, 6.581], [8.596, 8.468, 5.924], [5.95, 0.512, 11.035], [6.382, 5.538, 10.712], [9.773, 7.464, 6.48], [3.448, 8.718, 5.435], [9.188, 4.302, 8.609], [1.13, 0.481, 12.978], [3.411, 1.947, 7.094], [7.414, 4.837, 11.722], [0.634, 7.739, 5.59], [9.698, 3.911, 15.36], [2.069, 1.305, 7.752], [1.444, 9.867, 11.864], [2.448, 7.585, 12.602], [8.642, 7.845, 11.88], [1.068, 2.962, 11.16], [8.14, 3.641, 10.871], [2.666, 6.396, 6.387], [0.243, 10.16, 8.977], [9.279, 8.561, 10.499], [2.139, 3.312, 10.011], [0.845, 4.227, 12.157], [9.349, 5.873, 6.407], [5.77, 9.74, 10.093], [1.234, 8.284, 11.8], [1.224, 7.939, 10.201], [8.902, 1.745, 8.475], [6.504, 1.74, 10.045], [9.834, 4.478, 7.12], [4.661, 3.767, 10.266], [7.077, 9.751, 13.674], [10.271, 2.425, 10.426], [1.863, 9.152, 7.276], [10.144, 7.732, 8.056], [6.03, 9.548, 5.565], [9.42, 3.087, 6.315], [0.948, 4.583, 7.269], [9.185, 1.55, 6.875], [3.348, 5.159, 8.453], [5.94, 7.081, 10.666], [7.209, 9.273, 7.901], [2.166, 7.961, 6.161], [7.611, 0.22, 14.841], [10.444, 8.604, 9.398], [6.598, 4.35, 13.074], [1.078, 0.036, 7.637], [4.611, 9.432, 7.744], [5.838, 8.989, 8.699], [5.655, 7.423, 9.087], [3.156, 10.166, 17.479], [3.657, 2.622, 17.862], [1.787, 4.354, 23.512], [6.734, 0.233, 12.374], [8.426, 0.741, 19.726], [4.226, 0.845, 23.562], [4.786, 4.358, 18.025], [8.798, 6.134, 17.95], [1.822, 2.607, 21.556], [8.359, 3.001, 15.714], [1.786, 0.854, 23.509], [7.039, 7.848, 23.513], [0.808, 0.96, 19.771], [5.664, 4.348, 22.039], [0.416, 4.351, 22.037], [8.332, 6.097, 23.137], [3.24, 7.922, 19.303], [7.479, 2.576, 19.478], [2.992, 8.045, 15.594], [2.235, 6.129, 19.475], [10.067, 0.53, 13.217], [4.229, 4.347, 23.563], [5.663, 0.846, 22.04], [9.477, 0.85, 23.565], [8.421, 4.403, 19.803], [1.824, 9.599, 21.555], [9.238, 2.595, 18.259], [9.48, 4.349, 23.562], [6.35, 2.54, 17.698], [0.698, 7.826, 19.949], [9.795, 2.602, 21.747], [3.993, 3.651, 13.816], [3.377, 5.905, 17.475], [8.33, 9.597, 23.138], [9.8, 9.602, 21.749], [4.547, 2.597, 21.749], [9.916, 0.665, 18.281], [1.615, 5.424, 14.465], [7.074, 6.1, 21.554], [9.798, 6.099, 21.743], [3.401, 0.817, 19.761], [1.847, 6.458, 16.123], [5.91, 7.822, 19.864], [9.951, 4.518, 18.428], [8.329, 2.599, 23.14], [4.549, 9.596, 21.747], [7.075, 9.593, 21.556], [7.038, 4.351, 23.51], [1.788, 7.848, 23.506], [1.665, 9.695, 16.103], [1.825, 6.096, 21.55], [9.942, 7.855, 18.27], [5.797, 9.608, 17.946], [4.549, 6.097, 21.746], [0.413, 0.852, 22.039], [8.441, 7.847, 19.729], [3.4, 4.483, 19.603], [5.943, 4.246, 19.756], [2.195, 9.695, 19.49], [4.711, 0.895, 18.216], [9.48, 7.847, 23.559], [5.961, 0.937, 19.848], [0.416, 7.848, 22.034], [5.667, 7.846, 22.04], [3.08, 6.096, 23.135], [3.079, 2.598, 23.138], [4.229, 7.846, 23.563], [7.3, 6.131, 19.437], [3.08, 9.595, 23.137], [7.072, 2.597, 21.557], [7.036, 0.848, 23.51], [7.266, 9.542, 19.412], [4.908, 6.062, 14.317], [9.292, 1.187, 14.85], [3.33, 6.812, 11.58], [4.834, 7.792, 18.056], [0.87, 6.214, 18.019], [0.849, 4.297, 19.843], [2.412, 2.666, 19.612], [5.956, 6.115, 17.904], [9.287, 5.271, 14.634], [0.061, 0.613, 16.333], [10.422, 5.718, 13.156], [6.898, 3.108, 16.255], [5.701, 9.03, 14.111], [0.184, 4.223, 16.616], [2.051, 3.55, 13.787], [4.276, 7.806, 13.84], [0.479, 7.966, 16.191], [5.768, 3.992, 15.718], [0.792, 9.521, 18.105]]}, "structure_after_r2SCAN": {"cell_angstrom": [10.5, 10.5, 29.0], "elements": "O O O Si O Si Si Si O O O O O O Si O Si Si O O O O O O Si O Si O O Si Si Si O Si O O O Si Si O O O O O O O O Si O O O Si O Si O O O O O O Si O Si O Si O Si O Si O Si O O O O O O O Hf O O O O O O Hf Hf Hf O Hf O Hf O O Hf O O O O O O O O O O Hf O O Hf O O O O Hf O Hf Hf O O O O Hf O Hf O O Hf O O O Hf Hf O O Hf Hf Hf Hf O Hf Hf O O Hf O Sc Be Sc O O Sc O O O Sc Be O O Sc Sc O O O", "tags": "1010001111111110011110001100010101011111001110111010111000000010011100001121121121221222111112221212112112221122111122222121122111112122222122211111111111111111111", "positions_angstrom": [[4.842, 7.251, 11.648], [4.009, 0.845, 6.032], [0.547, 2.88, 14.41], [4.506, 9.771, 6.146], [3.148, 3.468, 6.499], [2.521, 4.906, 7.095], [3.333, 4.49, 9.911], [9.07, 2.975, 9.579], [2.359, 0.109, 14.168], [8.813, 6.086, 11.954], [8.441, 8.766, 13.189], [10.546, 7.774, 12.428], [2.947, 5.493, 11.055], [9.267, 9.591, 17.759], [5.618, 4.59, 14.16], [4.399, 2.02, 8.392], [7.486, 9.611, 6.338], [5.016, 2.278, 9.843], [1.92, 1.943, 12.19], [4.579, 1.262, 11.077], [7.205, 7.907, 11.302], [7.993, 0.663, 6.197], [10.472, 0.589, 6.581], [8.596, 8.468, 5.924], [6.076, 0.556, 10.974], [6.623, 5.523, 10.596], [9.773, 7.464, 6.48], [3.448, 8.718, 5.435], [9.188, 4.302, 8.609], [1.461, 0.484, 12.857], [3.411, 1.947, 7.094], [7.64, 4.883, 11.665], [0.634, 7.739, 5.59], [10.109, 3.939, 15.205], [2.069, 1.305, 7.752], [1.716, 9.914, 11.684], [2.59, 7.621, 12.515], [8.76, 7.876, 11.842], [1.169, 2.937, 11.078], [8.297, 3.6, 10.907], [2.666, 6.396, 6.387], [0.243, 10.16, 8.977], [9.319, 8.581, 10.456], [2.238, 3.285, 9.931], [0.921, 4.198, 12.06], [9.349, 5.873, 6.407], [5.815, 9.742, 10.101], [1.402, 8.347, 11.693], [1.293, 7.936, 10.118], [8.902, 1.745, 8.475], [6.584, 1.76, 9.938], [9.834, 4.478, 7.12], [4.761, 3.804, 10.225], [7.297, 9.867, 13.591], [10.382, 2.38, 10.348], [1.863, 9.152, 7.276], [10.144, 7.732, 8.056], [6.03, 9.548, 5.565], [9.42, 3.087, 6.315], [0.948, 4.583, 7.269], [9.185, 1.55, 6.875], [3.348, 5.159, 8.453], [6.079, 7.034, 10.622], [7.209, 9.273, 7.901], [2.166, 7.961, 6.161], [7.884, 0.348, 14.727], [10.484, 8.604, 9.368], [6.84, 4.46, 13.034], [1.078, 0.036, 7.637], [4.611, 9.432, 7.744], [5.838, 8.989, 8.699], [5.655, 7.423, 9.087], [3.668, 10.247, 17.302], [4.188, 2.686, 17.708], [2.404, 4.43, 23.346], [6.947, 0.312, 12.271], [8.992, 0.815, 19.583], [4.842, 0.921, 23.396], [5.315, 4.436, 17.842], [9.324, 6.208, 17.805], [2.439, 2.683, 21.39], [8.786, 3.033, 15.603], [2.402, 0.93, 23.343], [7.655, 7.924, 23.347], [1.397, 1.026, 19.615], [6.28, 4.424, 21.873], [1.032, 4.426, 21.871], [8.948, 6.173, 22.971], [3.809, 7.986, 19.108], [8.04, 2.649, 19.308], [3.387, 8.078, 15.46], [2.803, 6.19, 19.301], [10.406, 0.492, 13.159], [4.845, 4.423, 23.397], [6.28, 0.922, 21.874], [10.093, 0.926, 23.399], [8.987, 4.479, 19.654], [2.441, 9.674, 21.389], [9.805, 2.666, 18.107], [10.096, 4.425, 23.396], [6.878, 2.569, 17.548], [1.288, 7.898, 19.789], [10.412, 2.677, 21.581], [4.295, 3.704, 13.819], [3.859, 5.918, 17.292], [8.946, 9.672, 22.972], [10.416, 9.678, 21.583], [5.163, 2.672, 21.583], [10.469, 0.732, 18.155], [1.939, 5.49, 14.272], [7.69, 6.175, 21.388], [10.414, 6.175, 21.577], [3.984, 0.873, 19.601], [2.277, 6.465, 15.961], [6.483, 7.903, 19.696], [10.494, 4.594, 18.289], [8.945, 2.674, 22.974], [5.165, 9.672, 21.581], [7.691, 9.669, 21.39], [7.655, 4.427, 23.344], [2.404, 7.923, 23.34], [2.13, 9.721, 15.958], [2.441, 6.171, 21.384], [10.479, 7.922, 18.127], [6.334, 9.675, 17.782], [5.165, 6.172, 21.58], [1.029, 0.928, 21.873], [9.001, 7.924, 19.587], [3.977, 4.556, 19.458], [6.522, 4.313, 19.58], [2.769, 9.761, 19.313], [5.26, 0.959, 18.038], [10.096, 7.923, 23.393], [6.533, 1.005, 19.68], [1.032, 7.924, 21.868], [6.283, 7.922, 21.874], [3.696, 6.172, 22.969], [3.695, 2.674, 22.972], [4.845, 7.922, 23.397], [7.846, 6.203, 19.266], [3.696, 9.671, 22.971], [7.688, 2.673, 21.391], [7.652, 0.923, 23.344], [7.819, 9.62, 19.245], [5.17, 6.129, 14.349], [9.655, 1.186, 14.77], [3.439, 6.747, 11.579], [5.382, 7.874, 17.86], [1.39, 6.271, 17.887], [1.429, 4.367, 19.679], [2.997, 2.734, 19.448], [6.473, 6.192, 17.748], [9.619, 5.234, 14.422], [0.518, 0.64, 16.193], [10.73, 5.824, 12.992], [7.33, 3.144, 16.109], [5.914, 9.16, 14.04], [0.6, 4.395, 16.416], [2.354, 3.62, 13.599], [4.573, 7.855, 13.706], [0.921, 7.995, 16.069], [6.163, 4.057, 15.659], [1.326, 9.578, 17.962]]}, "run_times": ["melt and quench of 2 cells with the learned potential PET-MAD, 64 runs (163 atoms): 2,626 to 5,977 s each on 4 vCPUs (AMD EPYC, Intel Xeon).", "r²SCAN relaxation, 128 runs (163 atoms): 97 to 1,027 s each on 16 vCPUs (AMD EPYC, Intel Xeon).", "HSE06 single point, 4 runs (163 atoms): 608 to 987 s each on 16 vCPUs (AMD EPYC, Intel Xeon)."]}